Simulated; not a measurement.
{"formula": "Ho3Al2", "space_group": "P4_2/mnm", "property": "electron–phonon coupling and superconductivity", "method": {"name": "An attempt at harmonic phonons and their coupling to the electrons by linear response in r²SCAN, without spin–orbit coupling, and then at the isotropic Eliashberg equations, with an assumed μ* of 0.13, the conventional value (arXiv:cond-mat/9604124), which we take at the phonons' root mean square energy", "program": "our DFT code", "known_error": "In our tests on 39 superconductors it gave 0.3 to 5.5 times the measured transition temperature, and typically 1.3 times, on 20 its λ was typically 1.5 times the value inferred from experiment, and a few metals that hardly superconduct, or don't, got transitions of up to 12 K, but no crystal in those tests has 4f moments."}, "notes": ["Our DFT code relaxed the crystal again in r²SCAN, where its volume is the same. Linear response gave its harmonic phonons and their coupling to the electrons, on a mesh that stands for a supercell 11 Å wide. The electrons' smearing of 0.4 eV, with which the phonons were calculated, can hide a weak charge-density wave. For the sums over the Fermi surface, the phonons and their coupling were interpolated onto a much denser mesh.", "The 4f moments of Ho, which would break the pairs and could remove any transition, are left out.", "The remaining notes are on the crystal's structure and ground state.", "Ho is calculated as trivalent, with its 4f electrons held in the core, so their moment and levels are left out. Its PAW file is pslibrary's, regenerated with an added f projector that was set by agreement with VASP."], "caution": "Some of these results are doubtful; see the notes after them.", "values": {"electron_phonon_coupling_lambda": null, "superconducting_temperature_without_4f_moments_K": null}, "structure": {"cell": {"a": 8.17, "c": 7.557}, "sites": [["Ho", "4d", 0, 0.5, 0.25], ["Ho", "4f", 0.1511, 0.1511, 0], ["Ho", "4g", 0.2979, 0.7021, 0], ["Al", "8j", 0.3815, 0.3815, 0.1958]], "relaxed_in": "r²SCAN", "starting_structure": "a calculated one from the Materials Project"}, "ground_state": {"method": "r²SCAN", "program": "our DFT code", "energy_above_hull_meV_per_atom": 14, "magnetic_order_without_4f_moments": "antiferromagnetic"}, "notes_on_the_results": {"notes": ["No value is given. The ground state has moments, which a run in PBEsol didn't keep, and this calculation is of the crystal without them.", "It is a semimetal or a poor metal, with a plasma energy of 1.5 eV in r²SCAN, whose few carriers depend too much on the functional and the mesh. The run's numbers follow all the same. They may be far off.", "Coupling: λ = 0.40, with 0.60 states per eV per atom at r²SCAN's Fermi level. The density of states is averaged over much less than 0.1 eV, and a mean over that range differs from it. The phonons that couple have a logarithmic mean of 10.0 meV and a root mean square of 14.1 meV, so λ⟨ω²⟩ = 80 meV². That product goes inversely as the mass of the atoms that move, so it weighs light atoms most, and compares the strength of scattering only between crystals of like masses. The highest phonon is 37.7 meV.", "Phonons under 8.7 meV give half of λ. By wavevector, the 39% of the zone that couples most strongly gives half. The three lowest of the 60 branches give 12%. By the atoms that move, Ho gives 0.33 and Al gives 0.07.", "Transition: the isotropic Eliashberg equations give 0.20 K with an assumed repulsion of μ* = 0.13 at the phonons' root mean square energy, 0.45 K with 0.10 and none down to 0.1 K with 0.16. McMillan's formula gives 0.23 K, and Allen and Dynes's 0.23 K.", "The anisotropic equations, which let the gap vary over the Fermi surface as it can in a clean crystal, and follow the density of states away from the Fermi level, give 0.19 K. At a quarter of that temperature, the middle 90% of the states at the Fermi level have gaps of 0.022 to 0.037 meV, a spread of 50% of their mean. With a transition under 1 K, that spread is unsure, and isn't among the values.", "The coupling makes the electrons 1 + λ = 1.40 times as heavy, and with that their heat capacity over the temperature is γ = 9.85 mJ/(mol K²) per formula unit. The bands alone give a plasma energy of E = 1.5 eV and a Fermi speed of v = 0.19 × 10⁶ m/s, in the mean over directions. Without defects, the London penetration depth is then ħc√(1 + λ)/E = 160 nm. Mitrović's fit gives a superconducting gap of Δ = 0.0303 meV for the isotropic transition, and so a coherence length of ħv/(πΔ(1 + λ)) = 918 nm.", "With an eighth of the points on the mesh for the Fermi surface, λ comes out 1% lower, and the transition within 0.1 K. The density of states on the mesh for the Fermi surface is 4% above the converged one, so λ is probably about as much too high. The figure that is given for the states at the Fermi level is the converged one, and not the mesh's. The phonons' own mesh wasn't refined. At q = (0, 0, 0.5), q = (0.5, 0, 0), q = (0.5, 0, 0.5) and q = (0.5, 0.5, 0) in the reciprocal axes of the cell that is given, where a distortion would double the primitive cell, the phonons are merely interpolated, so an instability there could be missed.", "The remaining notes are on the crystal's structure and ground state.", "Only some starts reach its moments, and DFT often gives such a metal moments that the real one lacks, so this one's may not be real. In the real crystal, ordered 4f spins can induce such weak moments, and set their order."]}, "run_times": {"this_property": ["Our DFT code, r²SCAN single point (20 atoms, 3×3×3 k-mesh): 14 s on 4 vCPUs (Intel Xeon).", "Our DFT code, r²SCAN single point (20 atoms, 180 k-points): 27 s on 16 vCPUs (Intel Xeon).", "Our DFT code, r²SCAN relaxation (20 atoms, 5×5×5 k-mesh, 4 steps): 14 s on 16 vCPUs (Intel Xeon).", "Our DFT code, r²SCAN DFPT electron–phonon coupling with its ground state, Boltzmann resistivity and Eliashberg equations (20 atoms, 54 k-points, 2-point q-mesh, 1,024-point fine k- and q-mesh): 4.0 h on 60 vCPUs (Intel Xeon).", "Together these used 241 vCPU-hours."]}}